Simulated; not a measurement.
{"formula": "SrCuScSe3", "space_group": "Pnma", "property": "orbital make-up of the electronic states", "method": {"name": "r²SCAN, with Löwdin's projections of the states", "program": "our DFT code", "known_error": "In our tests on 61 crystals, our DFT code and VASP agreed within 0.05 eV on a centre and 1 point on a share nine times in ten, but another choice of orbitals often changes a share by 10 to 60% of itself, and typically moves a centre by 0.1 eV, or by 0.3 for an early metal's d and 0.7 for a metal's p."}, "notes": ["Our DFT code projects the states on free atoms' orbitals, made orthogonal by Löwdin's method, and our own script averages over energy, so counts and shares are approximate.", "A shell's centre is the mean energy of the middle 80% of its filled states, over all its element's atoms, and its marks are the means around their 10% and 90% points. Its count includes its share of the bonds, so a formally empty shell has one too.", "Energies are from the valence-band top, and states are counted down to −12 eV, or −17 for Sc 3d and Se 4p. A shell may have gaps between its marks, so its centre is a mean and needn't be a level. Weight in a distant band can pull a mark far out, and the centre too.", "The shares of the highest filled and the lowest empty state are means over any states that are degenerate with them. Those within 0.3 eV can differ, since a flatter band nearby can outweigh that state.", "The rest of the states lies in shells that aren't named, such as most elements' outer s, or in no orbital, as between the atoms. Most metals' empty p shells aren't projected on, so their neighbours' counts and shares take in part of that weight.", "The empty d shell of Sr is projected on for the shares, and not for the counts.", "The d shells of Sr and Sc are wide enough to take in part of the neighbours' states, so their weight in the filled states can be too high.", "These states are calculated without spin–orbit coupling, which would split Se 4p.", "The remaining notes are on the crystal's structure and ground state.", "r²SCAN puts Cu's and Ag's filled d levels too high, so such a compound's gap is typically 0.6 to 1.1 eV too narrow, and can close."], "caution": "The crystal's structure or ground state is in some doubt; see the notes after the results.", "structure": {"cell": {"a": 13.565, "b": 3.975, "c": 10.371}, "sites": [["Sr", "4c", 0.2269, 0.25, 0.0406], ["Cu", "4c", 0.4929, 0.25, 0.5863], ["Sc", "4c", 0.015, 0.25, 0.3314], ["Se", "4c", 0.1012, 0.25, 0.5673], ["Se", "4c", 0.3619, 0.25, 0.7504], ["Se", "4c", 0.3997, 0.25, 0.3777]], "relaxed_in": "r²SCAN", "starting_structure": "a calculated one from the Open Quantum Materials Database"}, "values": {"filled_shells": {"Cu 3d": {"electrons_per_atom": 9.8, "centre_eV": -2.23, "lower_mark_eV": -3.8, "upper_mark_eV": -1.0}, "Sc 3d": {"electrons_per_atom": 1.7, "centre_eV": null, "lower_mark_eV": null, "upper_mark_eV": -1.4}, "Se 4p": {"electrons_per_atom": 5.0, "centre_eV": -3.13, "lower_mark_eV": -4.8, "upper_mark_eV": -1.2}}, "shares_within_0.3_eV_of_the_valence_band_top_percent": {"Se 4p": 51, "Cu 3d": 40, "Sc 3d": 4, "Sr 4d": 3, "the rest": 2}, "shares_within_0.3_eV_of_the_conduction_band_bottom_percent": {"Sc 3d": 72, "Sr 4d": 14, "Se 4p": 6, "Cu 3d": 1, "the rest": 6}, "shares_of_the_highest_filled_state_percent": {"Se 4p": 59, "Cu 3d": 36, "Sc 3d": 2, "Sr 4d": 1, "the rest": 1}, "shares_of_the_lowest_empty_state_percent": {"Sc 3d": 66, "Sr 4d": 19, "Se 4p": 5, "Cu 3d": 3, "the rest": 7}}, "ground_state": {"method": "r²SCAN", "program": "our DFT code", "energy_above_hull_meV_per_atom": 6, "magnetic_order": "none"}, "notes_on_the_results": {"notes": ["Part of Sc 3d lies far down, among the s bands, which pull its lower mark down to −8.9 eV, and can pull its centre too, which comes out at −3.11 eV, so neither is given as a value.", "The remaining notes are on the crystal's structure and ground state.", "The crystal lies 6 meV per atom above another structure of this formula, one from OQMD in space group Cmcm."]}, "run_times": {"this_property": ["Our DFT code, r²SCAN single point with density of states, 2 runs (24 atoms, 72 k-points, 336-point k-mesh for the density of states): 2.6 to 3.5 min each on 16 vCPUs (Intel Xeon).", "Of these, the runs added for the analysis of the shells (methods run: r²SCAN) used 57 vCPU-minutes.", "Of these, the runs added for the analysis of the band edges (methods run: r²SCAN) used 42 vCPU-minutes.", "A calculation may also rest on runs that weren't added for it."]}}